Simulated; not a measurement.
{"formula": "MoIr2", "space_group": "Cmcm", "property": "plasma frequency and Fermi velocity", "method": {"name": "r²SCAN", "program": "The DFT code and BoltzTraP2 26.3.1", "known_error": "In our tests on 28 metals, its plasma frequencies missed the measured ones by 13% in the median and were mostly too high, most of all in the magnets Fe and FeSn, at 1.7 and 2.6 times the measured."}, "notes": ["BoltzTraP2 interpolated the bands from 2810 irreducible k-points. The sums over the Fermi surface are at 300 K, without spin–orbit coupling. The plasma frequency is Drude's, unscreened. All electrons are taken to have one mean free path λ, which isn't calculated. Correlations that make electrons heavier are left out."], "caution": "The crystal's structure or ground state is in some doubt; see the notes after the results.", "structure": {"cell": {"a": 2.76, "b": 14.374, "c": 4.388}, "sites": [["Mo", "4c", 0, 0.1114, 0.25], ["Ir", "4c", 0, 0.444, 0.25], ["Ir", "4c", 0, 0.7765, 0.25]], "relaxed_in": "r²SCAN", "starting_structure": "a calculated one from the Alexandria database"}, "values": {"plasma_frequency_eV": 6.0, "rms_fermi_velocity_1e5_m_per_s": 5.52, "resistivity_times_mean_free_path_1e-16_ohm_m2": 8.06, "lowest_plasma_frequency_eV": 4.5, "highest_plasma_frequency_eV": 7.26, "resistivity_times_mean_free_path_along_best_axis_1e-16_ohm_m2": 5.7, "resistivity_times_mean_free_path_along_worst_axis_1e-16_ohm_m2": 13.8}, "ground_state": {"method": "r²SCAN", "program": "dft", "energy_above_hull_meV_per_atom": 12, "magnetic_order": "none"}, "notes_on_the_results": {"notes": ["The plasma frequency is 7.26 eV along a, 5.93 along c and 4.50 along b, with a root mean square of 6.00. On their own k-mesh, these sums have 0.66 states per eV and atom at the Fermi level.", "The resistivity times λ is 5.70 × 10⁻¹⁶ Ω m² along a, 8.04 along c and 13.8 along b, with a harmonic mean of 8.06.", "The remaining notes are on the crystal's structure and ground state.", "The crystal lies 12 meV per atom above another structure of this formula, one from Alexandria in space group Pnma."]}, "run_times": {"this_property": ["r²SCAN single point with band energies, 4 runs (6 atoms, 480 k-points): from 11 s (bands at 170 k-points) to 25 s (bands at 320 k-points) on 4 vCPUs, summing to 70 s.", "r²SCAN single point with band energies, 4 runs (6 atoms, 480 k-points): from 5 s (bands at 399 k-points) to 13 s (bands at 1,405 k-points) on 16 vCPUs, summing to 33 s.", "BoltzTraP2, band interpolation and Boltzmann transport, 4 runs (6 atoms, 7 bands): from 8 s (170 irreducible k-points) to 44 s (2,810 irreducible k-points) on 4 vCPUs (Intel Xeon), summing to 74 s.", "Together these used 18 vCPU-minutes."]}}